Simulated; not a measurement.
{"formula": "Ca3Ni7B2", "space_group": "R-3m", "property": "Raman spectrum", "method": {"name": "harmonic modes at Γ, from force constants by perturbation theory in r²SCAN", "program": "The DFT code, with our own scripts for the modes and their symmetries", "known_error": "In our tests on 8 metals, half of 23 measured Raman lines were met within 2.1%, but three were 13 to 15% off."}, "notes": ["Only a few kinds of bond are examined in naming a mode's motion, so it may also stretch others.", "The lines' areas aren't calculated.", "The k-points can move a metal's low modes far: in our tests a denser mesh raised one by half in one metal, and made a large imaginary one real in another."], "caution": "Some of these results are doubtful; see the notes after them.", "values": {"lines_allowed_by_symmetry": 9, "strongest_line_cm-1": null, "strongest_line_percent_of_area": null, "strongest_line_efficiency_1e-9_per_cm_per_sr": null, "total_efficiency_1e-9_per_cm_per_sr": null, "lines": [{"frequency_cm-1": 145, "symmetry": "Eg", "kinetic_energy_and_motion": "Ni 97%"}, {"frequency_cm-1": 180, "symmetry": "Eg", "kinetic_energy_and_motion": "Ni 95%"}, {"frequency_cm-1": 191, "symmetry": "A1g", "kinetic_energy_and_motion": "Ca 86%"}, {"frequency_cm-1": 222, "symmetry": "Eg", "kinetic_energy_and_motion": "Ni 56%, Ca 43%"}, {"frequency_cm-1": 225, "symmetry": "A1g", "kinetic_energy_and_motion": "Ni 94%"}, {"frequency_cm-1": 232, "symmetry": "A1g", "kinetic_energy_and_motion": "Ni 83%"}, {"frequency_cm-1": 239, "symmetry": "Eg", "kinetic_energy_and_motion": "Ca 53%, Ni 47%"}, {"frequency_cm-1": 548, "symmetry": "Eg", "kinetic_energy_and_motion": "B 96%; stretches Ni–B"}, {"frequency_cm-1": 600, "symmetry": "A1g", "kinetic_energy_and_motion": "B 90%; stretches Ni–B"}], "optical_modes_by_where_symmetry_allows_them": {"Raman": "4A1g + 5Eg", "infrared": "5A2u + 6Eu", "neither Raman nor infrared": "A1u + A2g"}}, "structure": {"cell": {"a": 5.101, "c": 21.094}, "sites": [["Ca", "3a", 0, 0, 0], ["Ca", "6c", 0, 0, 0.1451], ["Ni", "3b", 0, 0, 0.5], ["Ni", "18h", 0.1624, 0.8376, 0.3979], ["B", "6c", 0, 0, 0.3304]], "relaxed_in": "r²SCAN", "starting_structure": "a measured one from the Crystallography Open Database"}, "ground_state": {"method": "r²SCAN", "program": "dft", "energy_above_hull_meV_per_atom": 0, "magnetic_order": "none"}, "notes_on_the_results": {"notes": ["In r²SCAN the crystal has no gap, so any laser would be in resonance.", "A separate calculation of its harmonic spectrum, by frozen waves, found no imaginary mode at its own wavevectors."]}, "run_times": {"this_property": ["r²SCAN DFPT Γ-point phonons with their ground state (12 atoms, 675 k-points): 47 min on 16 vCPUs (AMD EPYC)."]}}